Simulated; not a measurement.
{"formula": "Ca5TeSe4", "space_group": "I4/m", "property": "phonon spectrum", "method": {"name": "harmonic phonons by finite displacements in r²SCAN+rVV10", "program": "The DFT code for the forces and phonopy 4.13 for the interpolation, with our own scripts for the force constants and sums", "known_error": "In our tests of r²SCAN on insulators without moments, the highest optical frequency at Γ, without any longitudinal shift, was typically 1.3% from the measured one (91 crystals) and the entropy at 298 K 1.2% (62), with nine in ten within about 6 and 4%, but one soft polar mode was 30% too low."}, "notes": ["The force constants are from frozen waves at 4 distinct wavevectors, on a superlattice that is at least 12 Å across.", "The LO–TO splitting is from Born charges and ε∞ found by perturbation theory with r²SCAN.", "The optical frequencies at Γ are without the shift of the longitudinal modes.", "The sums over the modes are given whether or not the crystal survives to each temperature, and leave out anharmonicity and thermal expansion.", "An instability between the calculated wavevectors could be missed, as could a weak one to a uniform strain.", "The Debye temperature is that of a Debye spectrum with the same mean frequency, and can lie far from the usual one, which rests on the sound waves.", "The dispersion's lines are in the reciprocal axes of the conventional cell, and run from Γ up to the wave that doubles the primitive cell. A point with * is interpolated, which is least sure for the lowest branches, and can make a real mode imaginary. At ζ = 0 the longitudinal modes have their shift for that direction.", "Wavevectors q are in the reciprocal axes of the conventional cell. After ≡ comes the shortest equivalent one.", "The values leave out spin–orbit coupling.", "The remaining notes are on the crystal's structure and ground state.", "The gap in r²SCAN+rVV10 is typically 20 to 30% too narrow, by our tests.", "With spin–orbit coupling a gap in r²SCAN+rVV10 is usually too narrow, so it needn't be nearer the real one than the gap without."], "values": {"has_imaginary_modes": false, "highest_frequency_cm-1": 270, "optical_frequencies_at_gamma_cm-1": [79, 101, 101, 103, 104, 104, 118, 123, 126, 126, 131, 134, 159, 159, 162, 170, 170, 171, 172, 180, 180, 190, 203, 209, 209, 214, 240], "highest_longitudinal_frequency_at_gamma_cm-1": 270, "frequencies_at_zone_boundary_cm-1": {"q = (1/2, 1/2, 0)": [55, 62, 69, 75, 77, 80, 99, 104, 111, 112, 114, 115, 116, 134, 135, 156, 160, 164, 166, 166, 170, 175, 183, 190, 198, 202, 210, 235, 240, 247], "q = (0, 0, 1) ≡ (1, 0, 0)": [62, 73, 73, 78, 78, 78, 86, 86, 90, 92, 120, 137, 137, 139, 142, 156, 156, 166, 166, 166, 169, 176, 184, 184, 191, 214, 216, 216, 225, 240], "q = (1/2, 0, 1/2)": [72, 81, 86, 98, 100, 108, 112, 115, 118, 118, 129, 129, 132, 135, 144, 147, 152, 152, 155, 161, 162, 185, 188, 194, 195, 216, 217, 230, 238, 260]}, "dispersion_cm-1": {"(ζ, 0, 0)": {"ζ = 0": [0, 0, 0, 79, 101, 101, 103, 104, 104, 118, 123, 126, 126, 131, 134, 159, 162, 165, 170, 170, 171, 172, 180, 190, 199, 203, 209, 214, 240, 263], "ζ = 1/2*": [43, 49, 70, 75, 87, 87, 91, 95, 108, 112, 116, 117, 123, 141, 144, 147, 161, 163, 167, 169, 175, 177, 179, 188, 196, 204, 209, 225, 240, 249], "ζ = 1": [62, 73, 73, 78, 78, 78, 86, 86, 90, 92, 120, 137, 137, 139, 142, 156, 156, 166, 166, 166, 169, 176, 184, 184, 191, 214, 216, 216, 225, 240]}, "(ζ, ζ, 0)": {"ζ = 0": [0, 0, 0, 79, 101, 101, 103, 104, 104, 118, 123, 126, 126, 131, 134, 159, 162, 165, 170, 170, 171, 172, 180, 190, 199, 203, 209, 214, 240, 263], "ζ = 1/4*": [32, 39, 61, 73, 88, 91, 96, 102, 106, 111, 111, 120, 134, 137, 141, 155, 158, 162, 168, 170, 174, 174, 178, 193, 194, 202, 212, 222, 240, 257], "ζ = 1/2": [55, 62, 69, 75, 77, 80, 99, 104, 111, 112, 114, 115, 116, 134, 135, 156, 160, 164, 166, 166, 170, 175, 183, 190, 198, 202, 210, 235, 240, 247]}, "(0, 0, ζ)": {"ζ = 0": [0, 0, 0, 79, 101, 101, 103, 104, 104, 118, 123, 126, 126, 131, 134, 159, 159, 170, 170, 171, 172, 180, 180, 190, 203, 209, 209, 213, 214, 270], "ζ = 1/2*": [55, 55, 96, 96, 108, 112, 115, 116, 116, 119, 125, 135, 135, 142, 145, 147, 147, 148, 162, 162, 167, 184, 191, 192, 192, 217, 229, 229, 230, 252], "ζ = 1": [62, 73, 73, 78, 78, 78, 86, 86, 90, 92, 120, 137, 137, 139, 142, 156, 156, 166, 166, 166, 169, 176, 184, 184, 191, 214, 216, 216, 225, 240]}}, "density_of_states": {"bin_width_cm-1": 20, "percent_of_modes": [0, 1, 2, 6, 11, 16, 12, 12, 13, 11, 6, 7, 3, 1]}, "mean_frequency_cm-1": 147, "mean_frequency_by_element_cm-1": {"Ca": 173, "Te": 107, "Se": 125}, "debye_temperature_of_the_mean_frequency_K": 283, "widest_gap_cm-1": 0, "zero_point_energy_meV_per_atom": 27.4, "vibrational_free_energy_meV_per_atom": {"50 K": 27, "100 K": 23, "200 K": 2, "298 K": -30, "600 K": -171, "1000 K": -418}, "vibrational_entropy_J_per_K_mol_atoms": {"50 K": 3.5, "100 K": 12.4, "200 K": 26.5, "298 K": 35.7, "600 K": 52.8, "1000 K": 65.4}, "isochoric_heat_capacity_J_per_K_mol_atoms": {"50 K": 8.1, "100 K": 17.3, "200 K": 22.5, "298 K": 23.8, "600 K": 24.7, "1000 K": 24.8}, "isochoric_specific_heat_at_298_K_J_per_g_K": 0.37, "mean_on_site_force_constant_N_per_m": {"Ca": 76, "Te": 102, "Se": 80}, "rms_displacement_along_one_axis_at_298_K_Å": {"Ca": 0.1, "Te": 0.09, "Se": 0.093}, "rms_displacement_along_one_axis_at_0_K_Å": {"Ca": 0.052, "Te": 0.038, "Se": 0.044}, "rms_displacement_by_axis_at_298_K_Å": {"Ca": {"c": 0.1, "perpendicular to c": 0.099}, "Te": {"c": 0.085, "perpendicular to c": 0.092}, "Se": {"c": 0.094, "perpendicular to c": 0.092}}}, "structure": {"cell": {"a": 9.48, "c": 6.014}, "sites": [["Ca", "2a", 0, 0, 0], ["Ca", "8h", 0.1897, 0.3952, 0], ["Te", "2b", 0, 0, 0.5], ["Se", "8h", 0.1026, 0.6991, 0]], "relaxed_in": "r²SCAN+rVV10", "starting_structure": "a calculated one from the Alexandria database"}, "ground_state": {"method": "r²SCAN+rVV10", "program": "dft", "energy_above_hull_meV_per_atom": 20, "magnetic_order": "none"}, "notes_on_the_results": {"notes": ["The zone's boundary is listed only where a wave doubles the cell. The softest mode there has 57% of its kinetic energy on Te, 23% on Ca and 20% on Se, and moves the atoms mostly along c.", "The spectrum has no gap wider than 6 cm⁻¹."]}, "run_times": {"this_property": ["r²SCAN+rVV10 single point, 46 runs: from 11 s (10 atoms, 128 k-points) to 33 s (20 atoms, 64 k-points) on 16 vCPUs, summing to 17 min.", "r²SCAN DFPT permittivity and Born charges with their ground state (10 atoms, 48 k-points, further k-points of its own for the field's response): 19 s on 16 vCPUs (AMD EPYC).", "phonopy, phonon spectrum and thermal properties from given force constants (10 atoms): 2 s on 4 vCPUs (AMD EPYC).", "phonopy, phonon density of states from given force constants (10 atoms): 2 s on 4 vCPUs (AMD EPYC).", "phonopy, phonon dispersion from given force constants (10 atoms): 1 s on 4 vCPUs (AMD EPYC).", "Together these used 4.5 vCPU-hours."]}}